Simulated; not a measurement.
{"series": "Sharp joins with Ti(0001)", "what_changes": "the other conductor, and with it the match of the lattices", "about": "These values are gathered from the members' own records, and the series may have further members that aren't given here. A pair of members is compared in the methods that have both. The methods disagree on it if two put it in opposite orders, each by more than any stated margin, and it's otherwise too close to tell if one is within that margin. Signs are counted likewise. A percentage is null where the mean size is within the margin. Agreement between methods doesn't show that they're right.", "quantities": [{"quantity": "the specific resistance at 300 K, in fΩ m²", "methods_and_checks": [{"for": ["Cu(111)", "Al(111)", "Al-terminated CuAl2(110)", "Al3Sc(111)", "C54 TiSi2(001)", "Ir(111)", "Mo(110)", "MoSi2(110)", "NiSi(010)", "Rh(111)", "Ru(0001)", "RuAl(110)", "Si-terminated CoSi2(111)", "W(110)"], "about": "Landauer transmission at zero bias between perfect leads, by plane-wave DFT, with every method on one structure. The value is 1/G − (1/G₁ + 1/G₂)/2, where G₁ and G₂ are the ballistic conductances of the two leads alone. This method missed its lab check. On sharp joins of 27 pairs of elemental metals, the main method differed from the resistances measured in cold, mostly sputtered multilayers by a factor of 1.8 on average, with 16 too high, and several off by over threefold. A magnet counted by a quarter of the sum of its two spins' resistances. Without the 4 pairs that mix most in those samples the mean factor was 1.6. Where two pairs' measurements differ by over 75%, it ordered them rightly 83% of the time. Through a layer of h-BN it was many orders of magnitude under the one measurement, whose transferred sheet may not have been in clean contact. We found no usable measurement for a conducting liner, a residue or a compound's join."}, {"for": ["Co(0001)"], "about": "Landauer transmission at zero bias between perfect leads, by plane-wave DFT, with every method on one structure. The value is 1/G − (1/G₁ + 1/G₂)/2, where G₁ and G₂ are the ballistic conductances of the two leads alone. In a magnet each spin's resistance is found alone, and the two are combined in parallel. This method missed its lab check. On sharp joins of 27 pairs of elemental metals, the main method differed from the resistances measured in cold, mostly sputtered multilayers by a factor of 1.8 on average, with 16 too high, and several off by over threefold. A magnet counted by a quarter of the sum of its two spins' resistances. Without the 4 pairs that mix most in those samples the mean factor was 1.6. Where two pairs' measurements differ by over 75%, it ordered them rightly 83% of the time. Through a layer of h-BN it was many orders of magnitude under the one measurement, whose transferred sheet may not have been in clean contact. We found no usable measurement for a conducting liner, a residue or a compound's join."}], "members": [{"member": "Cu(111)", "note": "3:4 cells of Ti:Cu, with their closest rows 30° apart and strains of up to 0.3%. In r²SCAN, PBEsol and LAK: a crystal's potential in the slab strays from its bulk's by over 0.15 eV somewhere, so the slab may be too short. Other forms, in r²SCAN: 4.67 (0.01 J/m² higher).", "r²SCAN": 4.8, "PBEsol": 4.22, "LAK": 5.12}, {"member": "Al(111)", "note": "4:4 cells of Ti:Al, with their closest rows 0° apart and strains of up to 2.0%.", "r²SCAN": 3.39, "PBEsol": 3.23, "LAK": 3.38}, {"member": "Al-terminated CuAl2(110)", "note": "3:1 cells of Ti:CuAl2, with their closest rows 0° apart and strains of up to 3.0%. The upper CuAl2 is partly rebuilt. In each repeat 1 Al site, 1.4 Å beneath its perfect face, has no such atom within 0.8 Å. The nearest Al to it is 1.75 Å away, and 0.4 Å further out. r²SCAN's resistance is with spin, and with moments of up to 0.8 μB at or near the join. Without spin the same structure has 6.2 fΩ m² (19% less). PBEsol and LDA lost those moments, which may be an artefact of r²SCAN, so the value without spin is the one to compare across methods. In r²SCAN, PBEsol and LDA: a crystal's potential in the slab strays from its bulk's by over 0.15 eV somewhere, so the slab may be too short. In PBEsol and LDA: some or all of the moments that the run started with faded. The largest moment between the leads is 0.8 μB in r²SCAN, 0.0 μB in PBEsol and 0.0 μB in LDA. Other forms, in r²SCAN: 7.98 (0.27 J/m² higher, the lowest with whole leads).", "r²SCAN": 7.64, "PBEsol": 5.82, "LDA": 5.8}, {"member": "Al3Sc(111)", "note": "4:1 cells of Ti:Al3Sc, with their closest rows 0° apart and strains of up to 0.8%. In r²SCAN, PBEsol and LAK: a crystal's potential in the slab strays from its bulk's by over 0.15 eV somewhere, so the slab may be too short. Other forms, in r²SCAN: 5 (0.02 J/m² higher, and with moments of up to 0.1 μB).", "r²SCAN": 8.5, "PBEsol": 7.42, "LAK": 8.81}, {"member": "C54 TiSi2(001)", "note": "19:7 cells of Ti:TiSi2, with their closest rows 11° apart and strains of up to 0.9%. r²SCAN's resistance is with spin, and with moments of up to 0.5 μB at or near the join. Without spin the same structure has 3.65 fΩ m² (4% less). PBEsol and LDA lost those moments, which may be an artefact of r²SCAN, so the value without spin is the one to compare across methods. In r²SCAN, PBEsol and LDA: a crystal's potential in the slab strays from its bulk's by over 0.15 eV somewhere, so the slab may be too short. In PBEsol and LDA: some or all of the moments that the run started with faded. The largest moment between the leads is 0.5 μB in r²SCAN, 0.0 μB in PBEsol and 0.0 μB in LDA. Other forms, in r²SCAN: 2.62 (0.01 J/m² higher).", "r²SCAN": 3.82, "PBEsol": 3.46, "LDA": 3.43}, {"member": "Co(0001)"}, {"member": "Ir(111)", "note": "13:16 cells of Ti:Ir, with their closest rows 14° apart and strains of up to 1.4%. In r²SCAN, PBEsol, LAK and PBEsol+SOC: a crystal's potential in the slab strays from its bulk's by over 0.15 eV somewhere, so the slab may be too short.", "r²SCAN": 2.46, "PBEsol": 2.19, "LAK": 2.73, "PBEsol+SOC": 2.21}, {"member": "Mo(110)", "note": "14:15 cells of Ti:Mo, with their closest rows 0° apart and strains of up to 0.7%. r²SCAN's resistance is with spin, and with moments of up to 0.8 μB at or near the join. Without spin the same structure has 2.35 fΩ m² (within 1%). PBEsol and LDA lost those moments, which may be an artefact of r²SCAN, so the value without spin is the one to compare across methods. In r²SCAN, PBEsol and LDA: a crystal's potential in the slab strays from its bulk's by over 0.15 eV somewhere, so the slab may be too short. In PBEsol and LDA: some or all of the moments that the run started with faded. The largest moment between the leads is 0.8 μB in r²SCAN, 0.0 μB in PBEsol and 0.0 μB in LDA.", "r²SCAN": 2.35, "PBEsol": 2.32, "LDA": 2.33}, {"member": "MoSi2(110)", "note": "7:3 cells of Ti:MoSi2, with their closest rows 19° apart and strains of up to 0.5%. In r²SCAN, PBEsol and LAK: a crystal's potential in the slab strays from its bulk's by over 0.15 eV somewhere, so the slab may be too short. In r²SCAN, PBEsol and LAK: a crystal has few channels. ", "r²SCAN": 10.2, "PBEsol": 9.56, "LAK": 11.8}, {"member": "NiSi(010)", "note": "1:4 cells of NiSi:Ti, with their closest rows 13° apart and strains of up to 2.7%. The first layers of the lower NiSi and the upper Ti interlock, with mean heights under 0.5 Å apart, so that interface has one mixed layer. Other forms, in r²SCAN: 5.15 (0.04 J/m² higher).", "r²SCAN": 6.04, "PBEsol": 5.09, "LAK": 6.54}, {"member": "Rh(111)", "note": "13:16 cells of Ti:Rh, with their closest rows 14° apart and strains of up to 0.8%. In r²SCAN, PBEsol and LAK: a crystal's potential in the slab strays from its bulk's by over 0.15 eV somewhere, so the slab may be too short.", "r²SCAN": 2.45, "PBEsol": 2.11, "LAK": 2.83}, {"member": "Ru(0001)", "note": "13:16 cells of Ti:Ru, with their closest rows 14° apart and strains of up to 1.1%. In r²SCAN, PBEsol and LAK: a crystal's potential in the slab strays from its bulk's by over 0.15 eV somewhere, so the slab may be too short. Other forms, in r²SCAN: 1.7 (0.00 J/m² higher).", "r²SCAN": 1.77, "PBEsol": 1.62, "LAK": 1.93}, {"member": "RuAl(110)", "note": "10:6 cells of Ti:RuAl, with their closest rows 19° apart and strains of up to 0.8%. In r²SCAN, PBEsol and LAK: a crystal's potential in the slab strays from its bulk's by over 0.15 eV somewhere, so the slab may be too short.", "r²SCAN": 3.74, "PBEsol": 3.34, "LAK": 4.12}, {"member": "Si-terminated CoSi2(111)", "note": "12:7 cells of Ti:CoSi2, with their closest rows 11° apart and strains of up to 1.1%. r²SCAN's resistance is with spin, and with moments of up to 1.0 μB at or near the join. Without spin the same structure has 2.74 fΩ m² (36% less). PBEsol and LDA lost those moments, which may be an artefact of r²SCAN, so the value without spin is the one to compare across methods. In r²SCAN, PBEsol and LDA: a crystal's potential in the slab strays from its bulk's by over 0.15 eV somewhere, so the slab may be too short. In PBEsol and LDA: some or all of the moments that the run started with faded. The largest moment between the leads is 1.0 μB in r²SCAN, 0.0 μB in PBEsol and 0.0 μB in LDA. Other forms, in r²SCAN: 2.84 (0.03 J/m² higher).", "r²SCAN": 4.28, "PBEsol": 2.62, "LDA": 2.63}, {"member": "W(110)", "note": "14:15 cells of Ti:W, with their closest rows 0° apart and strains of up to 1.0%. r²SCAN's resistance is with spin, and with moments of up to 0.8 μB at or near the join. Without spin the same structure has 2.88 fΩ m² (1% more). PBEsol and LDA lost those moments, which may be an artefact of r²SCAN, so the value without spin is the one to compare across methods. In r²SCAN, PBEsol and LDA: a crystal's potential in the slab strays from its bulk's by over 0.15 eV somewhere, so the slab may be too short. In PBEsol and LDA: some or all of the moments that the run started with faded. The largest moment between the leads is 0.8 μB in r²SCAN, 0.0 μB in PBEsol and 0.0 μB in LDA.", "r²SCAN": 2.84, "PBEsol": 2.72, "LDA": 2.68}]}, {"quantity": "the work of adhesion (the least, where several interfaces were parted), in J/m²", "methods_and_checks": ["Plane-wave DFT, at 0 K, with the other methods as single points. Works of adhesion missed our lab check, on 12 similar pairs, nearly all with Cu. Clean cells at 0 K differed from the measurements, most of which were made hot, by 99% of their size on average (10 too high)."], "members": [{"member": "Cu(111)", "note": "3:4 cells of Ti:Cu, with their closest rows 30° apart and strains of up to 0.3%.", "r²SCAN": 3.36, "PBEsol": 3.66, "RPBE": 2.77}, {"member": "Al(111)", "note": "4:4 cells of Ti:Al, with their closest rows 0° apart and strains of up to 2.0%.", "r²SCAN": 3.66, "PBEsol": 3.82, "RPBE": 3.19}, {"member": "Al-terminated CuAl2(110)", "note": "3:1 cells of Ti:CuAl2, with their closest rows 0° apart and strains of up to 3.0%. The upper CuAl2 is partly rebuilt. In each repeat 1 Al site, 1.4 Å beneath its perfect face, has no such atom within 0.8 Å. The nearest Al to it is 1.75 Å away, and 0.4 Å further out.", "r²SCAN": 3.71, "PBEsol": 3.82, "RPBE": 3.09}, {"member": "Al3Sc(111)", "note": "4:1 cells of Ti:Al3Sc, with their closest rows 0° apart and strains of up to 0.8%.", "r²SCAN": 3.33, "PBEsol": 3.57, "RPBE": 2.94}, {"member": "C54 TiSi2(001)", "note": "19:7 cells of Ti:TiSi2, with their closest rows 11° apart and strains of up to 0.9%.", "r²SCAN": 3.74, "PBEsol": 4.09, "RPBE": 3.28}, {"member": "Co(0001)"}, {"member": "Ir(111)", "note": "13:16 cells of Ti:Ir, with their closest rows 14° apart and strains of up to 1.4%.", "r²SCAN": 5.62, "PBEsol": 5.81, "RPBE": 4.86}, {"member": "Mo(110)", "note": "14:15 cells of Ti:Mo, with their closest rows 0° apart and strains of up to 0.7%.", "r²SCAN": 4.85, "PBEsol": 5.24, "RPBE": 4.3}, {"member": "MoSi2(110)", "note": "7:3 cells of Ti:MoSi2, with their closest rows 19° apart and strains of up to 0.5%.", "r²SCAN": 3.99, "PBEsol": 4.31, "RPBE": 3.56}, {"member": "NiSi(010)", "note": "1:4 cells of NiSi:Ti, with their closest rows 13° apart and strains of up to 2.7%. The first layers of the lower NiSi and the upper Ti interlock, with mean heights under 0.5 Å apart, so that interface has one mixed layer.", "r²SCAN": 4.45, "PBEsol": 4.61, "RPBE": 3.85}, {"member": "Rh(111)", "note": "13:16 cells of Ti:Rh, with their closest rows 14° apart and strains of up to 0.8%.", "r²SCAN": 5.43, "PBEsol": 5.69, "RPBE": 4.69}, {"member": "Ru(0001)", "note": "13:16 cells of Ti:Ru, with their closest rows 14° apart and strains of up to 1.1%.", "r²SCAN": 5.0, "PBEsol": 5.29, "RPBE": 4.35}, {"member": "RuAl(110)", "note": "10:6 cells of Ti:RuAl, with their closest rows 19° apart and strains of up to 0.8%.", "r²SCAN": 4.54, "PBEsol": 4.79, "RPBE": 3.96}, {"member": "Si-terminated CoSi2(111)", "note": "12:7 cells of Ti:CoSi2, with their closest rows 11° apart and strains of up to 1.1%.", "r²SCAN": 3.83, "PBEsol": 4.1, "RPBE": 3.25}, {"member": "W(110)", "note": "14:15 cells of Ti:W, with their closest rows 0° apart and strains of up to 1.0%.", "r²SCAN": 5.22, "PBEsol": 5.53, "RPBE": 4.63}]}]}